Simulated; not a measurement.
{"formula": "VCrFe6", "space_group": "Pm-3", "property": "Bader charges", "method": {"name": "r²SCAN, with Bader's analysis of the density", "program": "our DFT code", "known_error": "In our tests on over 100 crystals, our DFT code's and VASP's mean charges of an element differed by 0.01 e in the median, and by about 0.3 e at most, in perchlorates, where our DFT code's match a calculation with all the electrons."}, "notes": ["A Bader charge is not an oxidation state: in a salt it's usually smaller, and in an alloy it also counts how the atoms share the space.", "Our own script averages the atoms' charges, and gives any maximum of the density on a bond between two like atoms of a non-metal or metalloid to those atoms.", "Electrons between the atoms, as in an electride, count as an atom's unless the density has a maximum there.", "The remaining notes are on the crystal's structure and ground state.", "r²SCAN puts the magnetic metals Cr, Fe and Co too low in energy beside many of their compounds, so one that has been made can seem unstable, most of all where that element is among its competing phases.", "r²SCAN can give a metal moments that are too large, or that the real one lacks, and can choose the wrong order."], "values": {"mean_charges_e": {"V": 0.77, "Cr": 0.42, "Fe": -0.2}, "mean_basin_volumes_Å3": {"V": 10.5, "Cr": 11.4, "Fe": 12.6}}, "structure": {"cell": {"a": 4.607}, "sites": [["V", "1a", 0, 0, 0], ["Cr", "1b", 0.5, 0.5, 0.5], ["Fe", "6f", 0.2506, 0, 0.5]], "relaxed_in": "r²SCAN", "starting_structure": "a calculated one from the Alexandria database"}, "ground_state": {"method": "r²SCAN", "program": "our DFT code", "energy_above_hull_meV_per_atom": 101, "magnetic_order": "ferrimagnetic"}, "run_times": {"this_property": ["Our DFT code, r²SCAN single point with Bader charges (8 atoms, 1,024 k-points, spin-polarised): 76 s on 4 vCPUs (AMD EPYC)."]}}